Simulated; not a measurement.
{"formula": "Zr5FeSb2", "space_group": "I4/mcm", "property": "Bader charges", "method": {"name": "r²SCAN, with Bader's analysis of the density", "program": "our DFT code", "known_error": "In our tests on over 100 crystals, our DFT code's and VASP's mean charges of an element differed by 0.01 e in the median, and by about 0.3 e at most, in perchlorates, where our DFT code's match a calculation with all the electrons."}, "notes": ["Sites are numbered by element in the order of the structure's list, and are given only where an element's atoms differ by 0.05 e or more.", "A Bader charge is not an oxidation state: in a salt it's usually smaller, and in an alloy it also counts how the atoms share the space.", "Our own script averages the atoms' charges, and gives any maximum of the density on a bond between two like atoms of a non-metal or metalloid to those atoms.", "Electrons between the atoms, as in an electride, count as an atom's unless the density has a maximum there.", "The values leave out spin–orbit coupling.", "The remaining notes are on the crystal's structure and ground state.", "r²SCAN puts the magnetic metals Cr, Fe and Co too low in energy beside many of their compounds, so one that has been made can seem unstable, most of all where that element is among its competing phases.", "r²SCAN can give a metal moments that are too large, or that the real one lacks, and can choose the wrong order."], "values": {"mean_charges_e": {"Zr": 1.01, "Fe": -1.59, "Sb": -1.73}, "charges_of_unlike_sites_e": {"Zr1": 0.78, "Zr2": 1.07}, "mean_basin_volumes_Å3": {"Zr": 17.6, "Fe": 20.9, "Sb": 30.7}}, "structure": {"cell": {"a": 11.107, "c": 5.522}, "sites": [["Zr", "4b", 0, 0.5, 0.25], ["Zr", "16k", 0.0747, 0.2076, 0], ["Fe", "4a", 0, 0, 0.25], ["Sb", "8h", 0.1633, 0.6633, 0]], "relaxed_in": "r²SCAN", "starting_structure": "a guess, made by putting other elements into a structure that a learned potential had relaxed, and scaling its cell"}, "ground_state": {"method": "r²SCAN", "program": "our DFT code", "energy_above_hull_meV_per_atom": 25, "magnetic_order": "ferromagnetic"}, "run_times": {"this_property": ["Our DFT code, r²SCAN single point with Bader charges (16 atoms, 320 k-points, spin-polarised): 51 s on 16 vCPUs (AMD EPYC)."]}}